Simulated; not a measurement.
{"formula": "Ca2Au3Zn4In", "space_group": "P-4m2", "property": "orbital make-up of the electronic states", "method": {"name": "r²SCAN, with Löwdin's projections of the states", "program": "our DFT code", "known_error": "In our tests on 61 crystals, our DFT code and VASP agreed within 0.05 eV on a centre and 1 point on a share nine times in ten, but another choice of orbitals often changes a share by 10 to 60% of itself, and typically moves a centre by 0.1 eV, or by 0.3 for an early metal's d and 0.7 for a metal's p."}, "notes": ["Our DFT code projects the states on free atoms' orbitals, made orthogonal by Löwdin's method, and our own script averages over energy, so counts and shares are approximate.", "A shell's centre is the mean energy of the middle 80% of its filled states, over all its element's atoms, and its marks are the means around their 10% and 90% points. Its count includes its share of the bonds, so a formally empty shell has one too.", "In our tests against measurement (in arXiv:1505.05245 and arXiv:2007.11150), r²SCAN put the d states of Zn and Cd 1.6 to 3.2 eV too high.", "Energies are from the Fermi level, and states are counted down to −12 eV, or −17 for Zn 3d, In 5s and In 5p. A shell may have gaps between its marks, so its centre is a mean and needn't be a level. Weight in a distant band can pull a mark far out, and the centre too.", "Densities of states are of both spins, and are converged to about 5%, except beside narrow peaks and in dips. Those at the Fermi level are averaged over about 0.1 eV, so beside a steep edge they take in its tail.", "The empty d shell of Ca is projected on for the shares, and not for the counts.", "The d shell of Ca is wide enough to take in part of the neighbours' states, so its weight at the Fermi level can be too high.", "These states are calculated without spin–orbit coupling, which would split Au 5d and In 5p."], "caution": "Some of these results are doubtful; see the notes after them.", "values": {"filled_shells": {"Au 5d": {"electrons_per_atom": 9.8, "centre_eV": -4.98, "lower_mark_eV": -6.5, "upper_mark_eV": -4.1}, "Zn 3d": {"electrons_per_atom": 10.0, "centre_eV": -7.58, "lower_mark_eV": -7.9, "upper_mark_eV": -6.8}, "In 5s": {"electrons_per_atom": 1.6, "centre_eV": -5.73, "lower_mark_eV": -8.9, "upper_mark_eV": -1.5}, "In 5p": {"electrons_per_atom": 3.1, "centre_eV": -2.98, "lower_mark_eV": -6.9, "upper_mark_eV": -0.4}}, "states_at_the_fermi_level_per_eV_per_atom": 0.45, "mean_states_per_eV_per_atom_in_ranges_from_the_fermi_level": {"−1.5 to 0 eV": 0.35, "−0.3 to 0 eV": 0.42, "0 to 0.3 eV": 0.43, "0 to 1.5 eV": 0.41}, "shares_at_the_fermi_level_percent": {"Ca 3d": 27, "In 5p": 15, "Au 5d": 5, "In 5s": 2, "Zn 3d": 1, "the rest": 52}, "states_at_the_fermi_level_per_eV_per_atom_of_its_element": {"Ca 3d": 0.6, "Au 5d": 0.072, "Zn 3d": 0.008, "In 5s": 0.07, "In 5p": 0.67}}, "structure": {"cell": {"a": 4.225, "c": 11.408}, "sites": [["Ca", "2g", 0, 0.5, 0.2566], ["Au", "1a", 0, 0, 0], ["Au", "2g", 0, 0.5, 0.6345], ["Zn", "1c", 0.5, 0.5, 0.5], ["Zn", "1d", 0, 0, 0.5], ["Zn", "2g", 0, 0.5, 0.8545], ["In", "1b", 0.5, 0.5, 0]], "relaxed_in": "r²SCAN", "starting_structure": "a calculated one from the Alexandria database"}, "ground_state": {"method": "r²SCAN", "program": "our DFT code", "energy_above_hull_meV_per_atom": 45, "magnetic_order": "none"}, "notes_on_the_results": {"notes": ["Within 1.5 eV of the Fermi level the density of states, per eV and atom and averaged over about 0.1 eV, is highest (0.45) at the Fermi level. Within 1.5 eV of the Fermi level it is lowest (0.31) at −0.55 eV.", "The rest of the states lies in shells that aren't named, such as most elements' outer s, or in no orbital, as between the atoms. At the Fermi level it is so large that the named shells are a poor description. Most metals' empty p shells aren't projected on, so their neighbours' counts and shares take in part of that weight."]}, "run_times": {"this_property": ["Our DFT code, r²SCAN single point with density of states, 2 runs (10 atoms, 243 k-points, 1,536-point k-mesh for the density of states): 31 to 38 s each on 16 vCPUs (AMD EPYC).", "Of these, the runs added for the analysis of the shells (methods run: r²SCAN) used 8.3 vCPU-minutes.", "Of these, the runs added for the analysis of the Fermi level (methods run: r²SCAN) used 10 vCPU-minutes.", "A calculation may also rest on runs that weren't added for it."]}}